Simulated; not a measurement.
{"formula": "Ba3AsN", "space_group": "C2/m", "property": "Seebeck coefficient against doping and temperature", "of": {"carriers": "holes"}, "method": {"name": "Boltzmann equation at a constant relaxation time, on HSE06's bands with spin–orbit coupling", "program": "The DFT code and BoltzTraP2 26.3.1", "known_error": "In our only tests with gaps over 1 eV in r²SCAN, on three oxides and TiCoSb, whose gaps reach 2.2 eV, it fell short of all 14 measured coefficients, typically by a third. Our tests had bands that were fitted to HSE06's levels at fewer k-points."}, "notes": ["Each mass is that of one parabolic band with as many holes and the same conductivity or Seebeck coefficient.", "The values without an axis are for grains of all orientations side by side. In so low a symmetry the axes are the conductivity's principal ones, which are found anew at each doping and temperature.", "While one sign of carrier conducts, the coefficient depends on how the relaxation time changes with energy, and not on its length. The second set of values has scattering in proportion to the density of states, which in doped crystals missed measurements by more, nearly always falling short, and sometimes had the wrong sign.", "Doping only moves the Fermi level in the static crystal's bands, which is crude at 10²¹ per cm³. Phonon drag and polarons are left out, and whether the crystal can be so doped or so heated isn't calculated.", "The remaining notes are on the crystal's structure and ground state.", "The gap in r²SCAN+rVV10 is typically 20 to 30% too narrow, by our tests."], "structure": {"cell": {"a": 12.582, "b": 7.268, "c": 6.623, "beta": 95.31}, "sites": [["Ba", "4i", 0.165, 0, 0.302], ["Ba", "8j", 0.0825, 0.2468, 0.7767], ["As", "4i", 0.335, 0, 0.7542], ["N", "2a", 0, 0, 0], ["N", "2c", 0, 0, 0.5]], "relaxed_in": "r²SCAN+rVV10", "starting_structure": "a calculated one from the Alexandria database"}, "values": {"net_doping_per_cm3": [1e+18, 1e+19, 1e+20, 1e+21], "seebeck_coefficient_microvolt_per_K": {"300 K": [359, 176, 62, 53], "600 K": [473, 282, 136, 91], "900 K": [575, 381, 215, 124]}, "seebeck_coefficient_with_scattering_by_density_of_states_microvolt_per_K": {"300 K": [298, 118, 8, -42], "600 K": [392, 199, 41, -46], "900 K": [466, 270, 93, -28]}, "seebeck_coefficient_by_axis_microvolt_per_K": {"best conducting": {"300 K": [359, 176, 57, 53], "600 K": [467, 275, 125, 84], "900 K": [561, 366, 198, 112]}, "second": {"300 K": [357, 180, 72, 57], "600 K": [487, 297, 156, 104], "900 K": [602, 407, 242, 143]}, "third": {"300 K": [361, 174, 62, 48], "600 K": [473, 282, 138, 89], "900 K": [580, 386, 219, 121]}}, "conductivity_over_relaxation_time_1e18_per_ohm_m_s": {"300 K": [0.077, 0.72, 5.0, 23], "600 K": [0.059, 0.57, 4.3, 21], "900 K": [0.04, 0.39, 3.3, 18]}, "conductivity_over_relaxation_time_by_axis_1e18_per_ohm_m_s": {"best conducting": {"300 K": [0.13, 1.2, 8.2, 33], "600 K": [0.097, 0.93, 6.9, 29], "900 K": [0.063, 0.61, 5.0, 25]}, "second": {"300 K": [0.051, 0.48, 3.6, 23], "600 K": [0.041, 0.4, 3.3, 20], "900 K": [0.031, 0.3, 2.7, 18]}, "third": {"300 K": [0.051, 0.48, 3.3, 14], "600 K": [0.039, 0.37, 2.8, 13], "900 K": [0.026, 0.26, 2.2, 12]}}, "undoped_seebeck_coefficient_microvolt_per_K": {"900 K": -41}, "undoped_seebeck_coefficient_with_scattering_by_density_of_states_microvolt_per_K": {"900 K": 428}, "undoped_seebeck_coefficient_by_axis_microvolt_per_K": {"best conducting": {"900 K": 241}, "second": {"900 K": -303}, "third": {"900 K": -116}}, "undoped_conductivity_over_relaxation_time_1e18_per_ohm_m_s": {"900 K": 0.00033}, "undoped_conductivity_over_relaxation_time_by_axis_1e18_per_ohm_m_s": {"best conducting": {"900 K": 0.00038}, "second": {"900 K": 0.00033}, "third": {"900 K": 0.00026}}, "undoped_carriers_of_each_sign_per_cm3": {"900 K": 4100000000000000.0}, "fermi_level_below_the_valence_band_top_eV": {"300 K": [-0.04, 0.03, 0.17, 0.39], "600 K": [-0.15, -0.03, 0.13, 0.36], "900 K": [-0.31, -0.13, 0.07, 0.31]}, "conductivity_mass_in_electron_masses": {"300 K": [0.36, 0.39, 0.56, 1.2], "600 K": [0.48, 0.5, 0.65, 1.4], "900 K": [0.71, 0.72, 0.86, 1.6]}, "seebeck_mass_in_electron_masses": {"300 K": [0.35, 0.36, 0.45, 1.8], "600 K": [0.43, 0.44, 0.57, 1.6], "900 K": [0.63, 0.64, 0.78, 1.6]}, "highest_power_factor_over_relaxation_time_1e10_W_per_m_K2_s": {"300 K": 6.6, "600 K": 17, "900 K": 28}, "doping_at_that_power_factor_per_cm3": {"300 K": 1e+21, "600 K": 1e+21, "900 K": 1e+21}, "seebeck_coefficient_at_that_power_factor_microvolt_per_K": {"300 K": 53, "600 K": 91, "900 K": 124}, "with_a_coefficient_of_at_least_100_microvolt_per_K": {"highest_power_factor_over_relaxation_time_1e10_W_per_m_K2_s": {"300 K": 2.3, "600 K": 13}, "doping_at_that_power_factor_per_cm3": {"300 K": 2e+19, "600 K": 5e+20}, "seebeck_coefficient_at_that_power_factor_microvolt_per_K": {"300 K": 138, "600 K": 100}}, "gap_of_these_bands_eV": 1.53}, "ground_state": {"method": "r²SCAN+rVV10", "program": "dft", "energy_above_hull_meV_per_atom": 0, "magnetic_order": "none"}, "notes_on_the_results": {"notes": ["HSE06's levels were calculated at every k-point. A rough fit to them, from r²SCAN's bands, served only to choose the first of those k-points.", "The bands have a gap of 1.53 eV, against a gap of 1.19 eV in r²SCAN with spin–orbit coupling.", "Within 0.3 eV of their top, the valence bands have maxima at Γ (one valley) and at Γ (one valley, 0.22 eV lower).", "The sums count the calculated bands' states within 1.2 eV of the band edges, with BoltzTraP2's limit on the Fermi function's argument (fd._FD_XMAX) set to 60. For the second set, our script finds the mean squared velocity at each energy in bins of 0.005 meV, on up to eight randomly shifted k-meshes.", "BoltzTraP2 interpolated the bands from 151 k-points that symmetry leaves distinct, and misses further points near the edges by about 3 meV. As a check, the sums were repeated with those further points in the interpolation, with other random shifts. That changes the given tables of Seebeck coefficients and conductivities by 1% or less, with a coefficient's size taken as at least 86 μV/K and at most 500.", "The undoped values hang on the gap, and the coefficient above all on the assumption that electrons and holes have the same relaxation time. At 900 K the two sets disagree even in its sign, so the bands alone don't settle it. At 900 K they hold only for a perfect crystal, since a real one's defects can outnumber so few carriers. At 300 and 600 K so few carriers cross the gap that they aren't given.", "The highest power factor is sought among the dopings of 10¹⁷ to 10²¹ per cm³ that give the coefficient the carriers' own sign, and leave the Fermi level within 0.5 eV of the gap. At 300, 600 and 900 K it is still rising at one of those limits. At 300 and 600 K its coefficient is under 100 μV/K in size, so the carriers' own conduction of heat would leave a poor thermoelectric."]}, "run_times": {"this_property": ["r²SCAN single point, 2 runs (10 atoms): 8 s (36 k-points) and 16 s (135 k-points) on 4 vCPUs (AMD EPYC).", "r²SCAN single point with band energies (10 atoms, 36 k-points, bands at 77 k-points): 10 s on 16 vCPUs (AMD EPYC).", "r²SCAN single point with band energies (10 atoms, 36 k-points, bands at 5 k-points): 8 s on 4 vCPUs (AMD EPYC).", "r²SCAN+SOC single point with band energies, 6 runs (10 atoms, 36 k-points): from 11 s (bands at 9 k-points) to 52 s (bands at 68 k-points) on 16 vCPUs (AMD EPYC), summing to 2.5 min.", "Gaussian-process model of a hybrid's correction to the bands, 4 runs: 1 to 2 s each on 4 vCPUs (AMD EPYC), summing to 7 s.", "HSE06+SOC single point with band energies, 3 runs (10 atoms, 18 k-points, light settings): from 76 s (bands at 12 k-points) to 2.1 min (bands at 18 k-points) on 16 vCPUs (AMD EPYC), summing to 4.8 min.", "HSE06+SOC single point with band energies, 3 runs (10 atoms, 18 k-points, light settings): from 2.1 min (bands at 7 k-points) to 25 min (bands at 88 k-points) on 16 vCPUs (Intel Xeon), summing to 40 min.", "BoltzTraP2, band interpolation and Boltzmann transport, 2 runs (10 atoms, 13 bands): 16 s (151 irreducible k-points) and 17 s (175 irreducible k-points) on 4 vCPUs (Intel Xeon).", "BoltzTraP2, band interpolation and search for valleys (10 atoms, 13 bands, 151 irreducible k-points): 4 s on 4 vCPUs (Intel Xeon).", "Together these used 13 vCPU-hours."]}}